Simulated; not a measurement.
{"property": "XPS core-level shifts at a defect", "host": "zinc-blende GaSb", "formula": "GaSb", "space_group": "F-43m", "defect": "Cu on a site of Ga", "symbol": "Cu_Ga(-2)", "charge": -2, "series": ["Core-level shifts of the host's atoms around a guest on a site of Ga in zinc-blende GaSb"], "method": "Every value is calculated by DFT, and not measured, in the plane-wave PAW program VASP 6.6.1. The cell has 216 sites, on a lattice from r²SCAN in our DFT code, with one mean-value k-point, a cutoff of 410 eV, a finer grid for the density than usual and the PAW files Cu, Ga_GW and Sb_d_GW. The Ga that gets a hole has Ga_d_GW instead, whose d shell is in the valence, both with the hole and without, but not in the relaxation or the table of atoms. The start is the lowest state of this charge in an earlier search of many sites, shapes and spins, in r²SCAN and HSE06. Its relaxation is in the meta-GGA r²SCAN, as a closed shell. That state's bonds, charges and core levels are used to choose at most three atoms, within 5.5 Å of the defect. On that structure, r²SCAN, the screened hybrid HSE06 and the GGA PBEsol give each one's binding energy as the difference of two total energies (ΔSCF), without and with a whole core hole. Its electron leaves the cell, the valence electrons relax, and the atoms and the other core electrons are held. The hole has no spin, and there is no spin–orbit coupling. Such an energy holds a constant of the PAW file, so only its shift is given, from a reference in the same supercell. Our own code aligns each cell with the perfect one by its far atoms' core levels, and takes out the potential of a charged defect's images, as Kumagai and Oba's point charges (Phys. Rev. B 89, 195205) in the crystal's calculated static permittivity. Bader charges are from critic2, with the smooth valence density summed in the whole density's basins, so they can differ from all-electron ones. The warm-ups start from neutral atoms' density, which in a charged cell draws a harmless warning from VASP's mixer (BRMIX).", "definitions": "A positive shift is to a higher binding energy. It's that between two peaks of one sample, with one Fermi level, in the limit of few defects. A defect that moves the Fermi level also moves all the peaks together, which isn't counted. A charged defect's own potential is counted, with no screening by free carriers or by a nearby defect of the other sign. The initial-state part is from the Kohn–Sham core level in the ground state, and the screening part is the rest, which is negative where the electrons screen the hole better than at the reference. The final state is the one that an SCF with a closed shell reached, and there are no satellites, widths or intensities. Few atoms lie beside a dilute defect, so a shift doesn't show that its peak could be seen. A small v is a vacancy.", "lab_check": "This method missed its lab check, whose mark was a mean miss of 25%. On 36 shifts of a host's atom with one or two known bonds changed, r²SCAN's mean miss was 0.63 eV, or 56% of the measured shifts' mean size (59% in HSE06 and 52% in PBEsol). Of the 34 that were measured at 0.3 eV or more, it gave 33 the right sign and 1 almost no shift, but it gave the smaller shift of Si–H in silicon the wrong sign. All are lines of O, C, Si, Ge or As, so no metal's line was checked, and none was measured at a lone defect in a bulk crystal. They are of the same bond at a surface, at an interface or in a film, where its strain, screening and charge differ. Our shift was too large in 13 of the 14 where our defect was charged (mostly O–H), and too small in 15 of the 22 where it was neutral. On 6 shifts between two forms of a guest, mostly in heavily doped or implanted samples, r²SCAN's mean miss was 2.55 eV (89%), with every sign right. Most of that miss is from two shifts in SiO₂ between forms of opposite charge, which it made about 2.5 times too large.", "known_error": "In our tests in r²SCAN, a cell about twice as large moved 35 shifts at 16 charged defects by a mean 0.02 eV (1.5% of their mean size) and at most 0.08, and 12 shifts at 6 neutral ones by a mean 0.04 eV (6%) and at most 0.15, at a deep defect in silicon. A cutoff of 600 eV with harder PAW files for the light elements moved 20 shifts by a mean 0.01 eV (0.7%). Like atoms' core levels in the perfect cells differ by up to 0.04 eV, and mostly by under 0.01, so a shift of under 0.1 eV means little. Searching 47 defects again, with three times the random moves, found a state that was over 0.1 eV lower at 5 of their 154 stable charges (3%), all in oxides.", "notes": ["Cu's own line isn't given, as this defect is the reference for Cu's other forms in this crystal.", "With one k-point, atoms that should be alike beside a deep defect in silicon can differ in their places and shifts, and the most shifted of them is the one given. This host's narrow gap probably gives it the same error."], "lines": [{"line": "Sb 3d", "atom": "Sb3", "which": "the Sb whose bonds the defect changes most, or one of several such, which is on or near a site of its own, 2.5 Å from the nearest part of the defect", "neighbours_in_r²SCAN": "1 Cu at 2.52 Å and 3 Ga at 2.63 Å", "Bader_charge_in_r²SCAN_e": -0.23, "against": "the line of Sb in the perfect crystal", "shift_eV": {"r²SCAN": -0.75, "HSE06": -0.78, "PBEsol": -0.68}, "agreement_between_methods": "The three methods agree on the sign. They span 0.10 eV, or 14% of their mean size.", "parts_in_r²SCAN_eV": {"initial_state": -0.77, "screening": 0.02}, "alignment_and_images_included_in_r²SCAN_eV": -0.29, "reference_sites_in_r²SCAN": [{"neighbours": "4 Ga at 2.65 to 2.66 Å", "Bader_charge_e": -0.31}]}, {"line": "Ga 2p", "atom": "Ga7", "which": "of the Ga at and around the defect, the one with the largest initial-state shift, which is on or near a site of its own, 4.3 Å from the nearest part of the defect", "neighbours_in_r²SCAN": "4 Sb at 2.63 to 2.67 Å", "Bader_charge_in_r²SCAN_e": 0.3, "against": "the line of Ga in the perfect crystal", "no_value": {"r²SCAN": "In the ground state, the electrons didn't pass our tests of convergence."}}], "structure_in_r²SCAN": {"shape": "One Cu lies on a 4-fold site of Ga, with 4 Sb at 2.52 to 2.53 Å.", "largest_force_eV_per_Å": 0.02, "triplet_above_the_closed_shell_at_this_structure_and_k_point_eV": 0.76, "nearest_and_most_shifted_atoms": {"columns": "atom, x, y and z (Å from the defect's middle), Bader charge (e), and initial-state shift (eV; Ga 2p and Sb 3d) from its own site in the perfect crystal, or for one of the defect's own atoms from its reference. The initial-state shifts of Ga are rough here, with the d shell frozen, which has moved them by up to 0.6 eV, or more than their size", "rows": ["Cu1 0.000 0.000 0.000 -0.04 –", "Sb2 -1.472 -1.451 1.449 -0.23 -0.77", "Sb3 1.451 1.472 1.449 -0.23 -0.77", "Sb4 1.450 -1.450 -1.472 -0.23 -0.77", "Sb5 -1.458 1.458 -1.459 -0.22 -0.74", "Ga6 -0.067 -3.025 3.023 +0.30 -0.46", "Ga7 3.026 0.068 3.023 +0.30 -0.46", "Ga8 3.025 -3.025 -0.069 +0.30 -0.46", "Ga9 -0.060 3.033 -3.035 +0.30 -0.46", "Ga10 -3.034 3.034 -0.061 +0.30 -0.46", "Ga11 -3.033 0.060 -3.035 +0.30 -0.46", "Ga12 -3.041 -0.053 3.028 +0.30 -0.46", "Ga13 0.053 3.041 3.028 +0.30 -0.46", "Ga14 -3.040 -3.030 0.051 +0.30 -0.46", "Ga15 3.030 3.041 0.052 +0.30 -0.46", "Ga16 3.030 -0.053 -3.042 +0.30 -0.46", "Ga17 0.054 -3.030 -3.042 +0.30 -0.46"]}, "primitive_cell_Å": ["3.0663 -3.0663 0.0000", "-3.0662 0.0000 -3.0659", "3.0663 3.0663 0.0000"], "supercell_matrix": [[3, 6, 3], [3, 0, 3], [3, 0, -3]], "nearest_image_Å": 18.4}, "run_times": ["r²SCAN relaxation in VASP, with core levels and a triplet's single point (216 atoms): 12,447 s on 16 vCPUs (AMD EPYC).", "r²SCAN relaxation of the perfect cell in VASP, with core levels (216 atoms): 5,455 s on 16 vCPUs (Intel Xeon).", "r²SCAN single point in VASP, and its Bader charges in critic2, 2 runs (216 atoms): 3,840 to 4,642 s each on 16 vCPUs (AMD EPYC, Intel Xeon).", "r²SCAN single points without a core hole and with each, in VASP, from a semilocal warm-up, 4 runs (216 atoms): 3,869 to 20,906 s each on 16 vCPUs (AMD EPYC).", "HSE06 single point without a core hole, in VASP, from a semilocal warm-up, 2 runs (216 atoms): 15,579 to 17,369 s each on 16 vCPUs (Intel Xeon).", "HSE06 single point with a core hole, in VASP, from a semilocal warm-up, 2 runs (216 atoms): 15,067 to 15,930 s each on 16 vCPUs (Intel Xeon).", "PBEsol single points without a core hole and with each, in VASP, from a semilocal warm-up, 2 runs (216 atoms): 4,369 to 5,868 s each on 16 vCPUs (AMD EPYC).", "PBEsol single point without a core hole, in VASP, from a semilocal warm-up (216 atoms): 2,911 s on 16 vCPUs (AMD EPYC)."]}